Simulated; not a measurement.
{"formula": "Sr3W2O9", "space_group": "R-3c", "property": "electric field gradients and quadrupole couplings", "method": {"name": "r²SCAN", "program": "dft", "known_error": "In our tests on 74 crystals, 83 quadrupole couplings of various elements lay typically 10% from the measured ones, and within 25% four times in five, though small ones can be far off."}, "notes": ["The gradients are for atoms at rest. Vzz is the tensor's principal value of largest size. A coupling is the size of eQVzz/h, for the isotope's tabulated quadrupole moment Q (Stone, IAEA, INDC(NDS)-0833, 2021). A site's number counts its element's sites in the structure's order.", "Spin–orbit coupling is left out, which can move the gradients at and beside W. In our tests it moved some heavy elements' by next to nothing, and Bi's in Bi₂Se₃ by over half.", "We haven't compared a gradient at W with measurement, so the known error doesn't cover it.", "The remaining notes are on the crystal's structure and ground state.", "In a wide-gap oxide of Ti, V, Nb, Ta, Mo or W, the gap in r²SCAN is typically 0 to 15% below the measured edge of absorption, by our tests."], "caution": "Some of these results are doubtful; see the notes after them.", "values": {"sites": {"Sr": {"Vzz_1e21_V_per_m2": -0.97, "asymmetry": 0.85, "isotope": "87Sr", "quadrupole_coupling_size_MHz": 7.16, "highest_NQR_line_MHz": 1.12}, "W": {"Vzz_1e21_V_per_m2": 24.3, "asymmetry": 0.0}, "O1": {"Vzz_1e21_V_per_m2": -4.32, "asymmetry": 0.29, "Vzz_axis": "at right angles to c", "isotope": "17O", "quadrupole_coupling_size_MHz": 2.68, "highest_NQR_line_MHz": 0.789}, "O2": {"Vzz_1e21_V_per_m2": -2.52, "asymmetry": 0.23, "Vzz_axis": "at 41° to its shortest bond (to W)", "isotope": "17O", "quadrupole_coupling_size_MHz": 1.56, "highest_NQR_line_MHz": 0.464}}}, "structure": {"cell": {"a": 9.769, "c": 13.559}, "sites": [["Sr", "18e", 0.3253, 0, 0.25], ["W", "12c", 0, 0, 0.1424], ["O", "18e", 0.8493, 0, 0.25], ["O", "36f", 0.005, 0.1706, 0.4132]], "relaxed_in": "r²SCAN", "starting_structure": "a calculated one from the Materials Project"}, "ground_state": {"method": "r²SCAN", "program": "dft", "energy_above_hull_meV_per_atom": 68, "magnetic_order": "none"}, "notes_on_the_results": {"notes": ["By Löwdin's projections, O1's p orbital along the axis of Vzz holds 1.73 electrons, and the two across it 1.63 each on average; O2's p orbital along the axis of Vzz holds 1.65 electrons, and the two across it 1.60 each on average. These counts move charge from anions to cations, so they compare only between sites with like neighbours, and to about 0.03 electron. In our tests an imbalance of under 0.2 electron followed the gradient poorly.", "Where the asymmetry is near 1, Vzz's sign and axis say little."]}, "run_times": {"this_property": ["r²SCAN single point with electric field gradients (28 atoms, 108 k-points): 20 s on 4 vCPUs (AMD EPYC).", "r²SCAN single point (28 atoms, 108 k-points): 24 s on 4 vCPUs (AMD EPYC).", "Together these used 2.9 vCPU-minutes."]}}